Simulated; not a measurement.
{"formula": "Rb2Li14Pb3O14", "space_group": "Immm", "property": "point defect", "of": {"defect": "N on O's site", "site": ["O", "8l", 0, 0.187, 0.3728]}, "method": {"name": "r²SCAN supercell at one k-point, searched from several starting structures in PBEsol, corrected for its size, and set against HSE06's band edges", "program": "VASP 6.6.1, with our DFT code for the band edges and the permittivity, and pydefect 0.10.1 for the correction", "known_error": "Twenty-four acceptors' levels were 0.26 eV from measured ones on average, and mostly too deep; formation energies were 0.5 eV off for Schottky and Frenkel pairs, nearly all in halides, and a like calculation of neutral oxygen vacancies was 0.8 eV off."}, "notes": ["N₂ and O₂ are taken as no richer than at 1000 K and 1 bar, and all else is at 0 K.", "The remaining notes are on the crystal's structure and ground state.", "The gap in r²SCAN is typically 20 to 30% too narrow, by our tests."], "structure": {"cell": {"a": 7.27, "b": 7.958, "c": 12.837}, "sites": [["Rb", "4e", 0.2671, 0, 0], ["Li", "4g", 0, 0.3421, 0], ["Li", "8l", 0, 0.3547, 0.2688], ["Li", "16o", 0.2273, 0.344, 0.1345], ["Pb", "2c", 0.5, 0.5, 0], ["Pb", "4i", 0, 0, 0.228], ["O", "4f", 0.2048, 0.5, 0], ["O", "8l", 0, 0.187, 0.3728], ["O", "8l", 0, 0.2184, 0.1289], ["O", "8m", 0.2915, 0, 0.2497]], "relaxed_in": "r²SCAN", "starting_structure": "a calculated one from the Materials Project"}, "values": {"host_band_gap_eV": 3.42, "stable_charges": [3, 2, 0, -1], "further_charges_may_be_stable": true, "transition_levels": [{"charges": "+3/+2", "above_valence_band_eV": 0.78, "below_conduction_band_eV": 2.65}, {"charges": "+2/0", "above_valence_band_eV": 1.06, "below_conduction_band_eV": 2.36}, {"charges": "0/-1", "above_valence_band_eV": 1.92, "below_conduction_band_eV": 1.51}], "formation_energy_with_fermi_level_at_valence_band_top_eV": {"+3": 1.75, "+2": 2.53, "+1": 3.64, "0": 4.66, "-1": 6.58}, "formation_energy_with_fermi_level_in_mid_gap_eV": 4.66, "growth_for_these_energies": {"favours_the_defect": "most", "chemical_potentials_from_elements_at_0_K_eV": {"N": -1.03, "O": -1.44}, "in_equilibrium_with": ["N₂ gas at 1000 K and 1 bar", "solid Li₂O from the Materials Project", "solid PbO from the Materials Project", "solid Rb₂Pb₂O₃ from the Materials Project"]}, "unpaired_electrons": {"+3": 2, "+2": 1, "0": 1, "-1": 0}, "capture_of_a_carrier": {"charge_before": -1, "captures": "hole", "zero_phonon_line_eV": 1.92, "relaxation_energy_eV": 0.84, "mean_phonon_energy_meV": 53, "huang_rhys_factor": 15.8, "classical_barrier_to_nonradiative_capture_eV": 0.34, "emission_peak_if_radiative_eV": 1.08, "emission_width_at_300_K_eV": 0.57}}, "ground_state": {"method": "r²SCAN", "program": "our DFT code", "energy_above_hull_meV_per_atom": 0, "magnetic_order": "none"}, "notes_on_the_results": {"notes": ["Charges from +3 to −1 were calculated, in a supercell of 132 atoms whose images lie 10.8 Å apart. There, at one mean-value k-point, away from Γ, VASP relaxed 21 defect structures with PBEsol, and then, with r²SCAN, the best at each charge that the defect held. A relaxation stops, often at its first step in the second functional, once it is predicted to gain under 4 meV more in the first or 8 meV in the second, and that gain is counted. One that runs out of steps may have up to 50 meV left. The size correction (after Kumagai and Oba) uses a static permittivity of 8.5 to 14.4 by axis. Of three sites it is on the one that is lowest at a charge of −1, by 0.32 and 0.56 eV in PBEsol. Its other charges were started only there, and on another site its levels may differ. Of the four sites that O has, only three were calculated.", "Aligned by the mean electrostatic potential, HSE06's valence-band top lies 0.65 eV below r²SCAN's, and its conduction-band bottom 0.22 eV above r²SCAN's, whose gap is 2.55 eV with the supercell's settings. These values leave out spin–orbit coupling, which widens the ground state's gap by 0.02 eV. Unless it is said below, a deep level stays put while those edges move, so its depth changes by that edge's shift.", "The level (+2/0) takes more than one electron at once, but there the charge +1 lies 0.04 eV higher, so near that a negative U isn't shown.", "At a charge of −1, it has 3 Li at 1.92 to 2.05 Å and 2 Pb at 2.16 to 2.29 Å, where O had 3 Li at 1.89 to 2.00 Å and 2 Pb at 2.21 to 2.38 Å. At a charge of 0, with one unpaired electron and 76% of the atoms' spin on one N, it has 3 Li at 1.97 to 2.17 Å and 2 Pb at 2.22 to 2.42 Å, where O had 3 Li at 1.89 to 2.00 Å and 2 Pb at 2.21 to 2.38 Å. At a charge of +2, with one unpaired electron and 70% of the atoms' spin on one N and one O, it has 1 O at 1.27 Å and 1 Pb at 2.32 Å, where O had 3 Li at 1.89 to 2.00 Å and 2 Pb at 2.21 to 2.38 Å (of which 3 Li are now 3.36 to 4.74 Å away and 1 Pb is now 2.61 Å away), and lies 3.0 Å off the site, and one O atom has moved 1.1 Å away from the defect's site. At a charge of +3, with two unpaired electrons and 78% of the atoms' spin on one N and one O, it has 1 O at 1.24 Å, where O had 3 Li at 1.89 to 2.00 Å and 2 Pb at 2.21 to 2.38 Å (of which 3 Li are now 3.52 to 4.78 Å away and 2 Pb are now 2.44 to 2.66 Å away), and lies 3.0 Å off the site, and one O atom has moved 1.1 Å away from the defect's site.", "At a charge of −1 the defect can capture a hole from the valence-band top, which frees 1.92 eV. The atoms then move, by 2.7 amu^½ Å in mass-weighted distance, and give 0.84 eV to phonons, so the emission peaks at 1.08 eV. Of that relaxation, 0.33 eV is the correction for the cell's size, mostly for the ions' polarisation beyond it. The motion and its forces are only those within the cell. By the forces that set off that motion, the phonons' mean energy is 53 meV, and so the Huang–Rhys factor is 16. That makes the band 0.50 eV wide at half its height in the cold, and 0.57 eV at 300 K. The two states' parabolas cross 0.34 eV up, which is the classical barrier to capture without light. Any error in HSE06's gap passes into these energies. Stiff modes rule the phonons' mean energy, so the Huang–Rhys factor is a lower bound. The hole is taken from its band's edge, though by this method it first traps itself in this crystal, by 0.61 eV, which would lower the zero-phonon line by as much. In our tests in GaN, this method's emission peaks were 0.15 to 0.9 eV too low.", "The size correction reaches 1.6 eV, so the energy at a charge of +3 is less sure. Each charge's spin was chosen at a k-point that splits degenerate levels, and in PBEsol unless another came close there, so a higher one may be the true one. At a charge of +2 and +3 it has moved so far that it is really an interstitial beside a vacancy. Only the nearest neighbours are listed, so longer bonds may be left out. In such a compound of Pb, HSE06's gap may be too wide as well as too narrow, and the levels' depths err with it. The edges' error also passes into the formation energies of charged states, and of those with a shallow or localised carrier."]}, "run_times": {"this_property": ["Our DFT code, r²SCAN single point (33 atoms, 32 k-points): 19 s on 4 vCPUs (AMD EPYC).", "Our DFT code, HSE06 single point with band energies (33 atoms, 32 k-points, bands at 2 k-points): 2.3 min on 16 vCPUs (AMD EPYC).", "Our DFT code, r²SCAN single point with band energies (33 atoms, 4×4×4 k-mesh, bands at 4 k-points): 7 s on 16 vCPUs (AMD EPYC).", "Our DFT code, r²SCAN DFPT Γ-point phonons, permittivity and Born charges with their ground state (33 atoms, 48 k-points, further k-points of its own for the field's response): 89 s on 16 vCPUs (AMD EPYC).", "pydefect, finite-size charge corrections, 24 runs: 2 to 4 s each on 4 vCPUs (AMD EPYC), summing to 61 s.", "Its runs, timed or not, include those on the perfect crystal, and any on an element, but not those behind its hull of competing phases."]}}